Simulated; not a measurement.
{"property": "adsorption energy", "adsorbate": "Hacac", "adsorbate_name": "acetylacetone (enol)", "adsorbate_formula": "C5H8O2", "surface": "bare NiSi(010), in the setting Pnma, whose b is the shortest axis", "series": ["Adsorption of the β-diketones on bare NiSi(010), in the setting Pnma, whose b is the shortest axis, changing the end groups", "Adsorption of Hacac on bare silicides and aluminides, changing the compound"], "definition": "The energy of the slab with one adsorbate, less those of the relaxed clean slab and the free adsorbate, so that a negative one means binding. It has no zero-point, thermal or spin–orbit term.", "method": "Plane-wave PAW DFT, with a dipole correction and Gaussian smearing of 0.2 eV, extrapolated to none. r²SCAN+rVV10 relaxed the slabs at a cutoff of 570 eV with a shifted 2×2 mesh, and their energies are single points with a shifted 3×3 mesh. rev-vdW-DF2 and vdW-DF2 each relaxed the lowest structure and its references again, with no search of its own (so a looser form may be lower in it) and with the slab scaled to its own lattice, at 510 eV (570 for vdW-DF2). The free adsorbate is in a box, at Γ with 0.01 eV of smearing, relaxed from a conformer that the learned potential OrbMol chose. The DFT code's cutoffs are the middle of a smooth edge, and its single points have its search for lower electronic states. The slab's runs have no spin.", "slab": "The slab was cut from the bulk crystal, with 5 atomic layers. The lowest 2 are held at the bulk's places. Its cell has 40 Ni and 40 Si, and one adsorbate on one side, which is 0.89 per nm².", "search": "The learned potential PET-MAD with D3 and another learned potential proposed poses from 240 starts and 48 further moves. DFT took a few steps in 10 trials, and went on to relax 4. The search was for the whole molecule, and didn't look for its reactions, whose products may lie much lower. Starts were put in contact, so a barrier may lie between the gas and a structure here.", "known_errors": "This sort of face wasn't checked against measurements. On others r²SCAN+rVV10 mostly bound small adsorbates too strongly, with mean errors of 23% for atoms, radicals and CO on bare metals, 31% for other molecules there and 41% on bare conducting compounds. Against the RPA on its own structures, on Cu, Ru, Mo and TiN, r²SCAN+rVV10 bound molecules more strongly by 0.42 eV on average (44%, in 38 cases), and atoms and radicals by 0.45 eV (12%, in 17). rev-vdW-DF2 did so by 21% and 13%. In 70 random cases, two searches that were at least as thorough as this one differed by over 0.05 eV in five (by up to 1.2 eV, or about 50%), and in a sixth only one of them found a minimum with the molecule whole. So a lower structure is missed in a few per cent or more. In 25 cases, 1.3 to 2 times the area moved the energy by 0.02 eV on average (1%), and 0.19 at most. On ten metallic faces two more held layers moved CO's and O's energies by 0.06 eV on average (2%), and by 0.13 at most.", "notes": ["This five-layer slab takes a (1×2) distortion of up to 0.5 Å, which is calculated and not a measured one, and an adsorbate can change it.", "The energies here count from a higher, metastable form."], "doubts": ["Some of these results are doubtful; see the notes after them."], "adsorption_energy_eV": {"r²SCAN+rVV10": -2.48, "rev-vdW-DF2": -2.06, "vdW-DF2": -0.85}, "agreement": "The 3 functionals agree on the sign. They span 1.63 eV, or 66% of r²SCAN+rVV10's value.", "in_r²SCAN+rVV10": {"geometry": {"about": "A bond here is a distance within 0.4 Å of the sum of two covalent radii, or 0.3 Å with H.", "binding": "2 of its O are each bonded to 1 Si of the surface; 1 of its C is bonded to 1 Si of the surface; 2 of its C are each bonded to 1 Ni of the surface. Within the adsorbate 1 O–H bond opened and 1 O–H bond formed.", "bonds_to_the_surface": {"adsorbate O (which had bonds to 1 C and 1 H) to surface Si": {"ang": [1.8], "bond_index_ICOBI": [0.56]}, "adsorbate O (which had bonds to 1 C) to surface Si": {"ang": [1.83], "bond_index_ICOBI": [0.5]}, "adsorbate C (which had bonds to 2 C and 1 O) to surface Si": {"ang": [1.97], "bond_index_ICOBI": [0.74]}, "adsorbate C (which had bonds to 2 C and 1 H) to surface Ni": {"ang": [2.16], "bond_index_ICOBI": [0.21]}, "adsorbate C (which had bonds to 2 C and 1 O) to surface Ni": {"ang": [2.38], "bond_index_ICOBI": [0.17]}}, "height_of_its_lowest_O_over_the_outermost_Ni_and_Si_ang": 1.54, "largest_move_in_the_slab_but_for_H_ang": {"Ni": 0.31}, "shortest_distance_to_its_periodic_images_ang": 5.7}, "parts_of_the_energy_eV": {"straining_the_slab": 0.5, "straining_the_adsorbate": 3.22, "between_its_periodic_images_without_the_slab": -0.01, "joining_the_two_in_those_shapes": -6.19}, "rVV10's_term_within_the_whole_eV": -0.62, "bader_charges_e": {"net_on_the_adsorbate's_atoms": -1.62, "at_its_closest_bonds_before_and_after": {"adsorbate O (which had bonds to 1 C and 1 H)": [-1.2, -1.37], "adsorbate O (which had bonds to 1 C)": [-1.2, -1.3], "surface Si": [0.28, 0.83], "adsorbate C (which had bonds to 2 C and 1 H)": [-0.05, -0.14]}}, "dipole_of_the_free_adsorbate_debye": 3.12, "work_function_clean_and_covered_eV": [4.81, 3.86], "d_band_centre_of_the_clean_site_from_the_fermi_level_eV": {"Ni": -1.97}, "other_relaxed_structures": [{"binding": "1 of its O is bonded to 1 Si of the surface; 1 of its C is bonded to 1 Si of the surface; 1 of its C is bonded to 1 Ni of the surface.", "closest_bonds": ["adsorbate O (which had bonds to 1 C) to surface Si, 1.69 Å", "adsorbate C (which had bonds to 2 C and 1 O) to surface Si, 1.97 Å"], "energy_from_the_same_zero_eV": -2.46}, {"binding": "1 of its O is bonded to 1 Si of the surface; 1 of its C is bonded to 1 Si of the surface; 1 of its O is bonded to 1 Ni of the surface.", "closest_bonds": ["adsorbate O (which had bonds to 1 C) to surface Si, 1.69 Å", "adsorbate C (which had bonds to 2 C and 1 O) to surface Si, 1.96 Å"], "energy_from_the_same_zero_eV": -2.41}, {"binding": "1 of its O is bonded to 1 Si of the surface; 1 of its C is bonded to 1 Si of the surface.", "closest_bonds": ["adsorbate O (which had bonds to 1 C) to surface Si, 1.69 Å", "adsorbate C (which had bonds to 2 C and 1 O) to surface Si, 1.95 Å"], "energy_from_the_same_zero_eV": -2.28}], "structure": {"about": "In Å, from the slab's nearest atom, with z along the outward normal.", "cell_ang": [[10.179, 0.0, 0.0], [0.0, 11.095, 0.0], [0.0, 0.0, 28.0]], "adsorbate": ["C 4.80 1.35 2.72", "C 3.91 0.82 1.63", "O 2.84 1.87 1.40", "C 3.18 -0.46 1.99", "C 1.81 -0.70 1.94", "C 1.17 -1.79 2.74", "O 0.94 0.29 1.51", "H 4.25 1.52 3.64", "H 5.27 2.28 2.39", "H 5.60 0.62 2.91", "H 3.76 -1.14 2.60", "H 0.31 -2.21 2.21", "H 1.87 -2.58 2.96", "H 0.80 -1.35 3.67", "H 1.95 1.38 1.55"], "nearest_atoms_of_the_slab": ["Si 0.00 0.00 0.00", "Si 2.44 2.73 -0.16", "Si 4.69 0.15 -0.06", "Ni 3.11 -1.55 0.13", "Ni 0.69 -2.24 -0.31", "Ni 5.75 4.16 -0.12", "Ni 3.33 1.13 -1.67", "Ni 0.81 1.66 -1.49", "Si 1.82 -0.58 -1.55", "Ni -1.83 -1.33 -0.16", "Si 7.46 2.74 -0.07", "Si 2.44 -3.76 -0.18", "Si -0.07 -4.69 -0.21", "Ni 0.70 4.17 -0.16", "Ni 3.24 4.95 -0.26", "Ni 5.74 -2.02 -0.23", "Si 4.28 3.34 -1.59", "Ni 5.87 1.71 -1.50"]}}, "as_the_other_functionals_relaxed_it": {"rev-vdW-DF2": {"lattice_longer_by_percent": 0.9, "binding": "2 of its O are each bonded to 1 Si of the surface; 1 of its C is bonded to 1 Si of the surface; 2 of its C are each bonded to 1 Ni of the surface. Within the adsorbate 1 O–H bond opened and 1 O–H bond formed. Within the slab 2 Ni–Si bonds formed.", "bond_from_its_O_to_Si_ang": 1.83, "clean_slab's_largest_move_from_r²SCAN+rVV10's_scaled_one_ang": 0.5}, "vdW-DF2": {"lattice_longer_by_percent": 4.0, "binding": "2 of its O are each bonded to 1 Si of the surface; 1 of its C is bonded to 1 Si of the surface. Within the adsorbate 1 O–H bond opened and 1 O–H bond formed.", "bond_from_its_O_to_Si_ang": 1.81, "clean_slab's_largest_move_from_r²SCAN+rVV10's_scaled_one_ang": 0.5}}, "orbital_levels_from_the_vacuum_eV": {"about": "An empty level within 1.2 eV of the vacuum is left out.", "r²SCAN+rVV10": {"free_adsorbate": {"highest_filled": -6.14, "lowest_empty": -2.11}}}, "notes_on_the_results": {"doubts": ["In rev-vdW-DF2 an atom of the slab far from the adsorbate moved by 0.4 Å, so that value may depend on the size of the cell, and compare two forms of the slab."]}, "runs_below": "They are those on the slab with its adsorbate, and any that ran out of memory. The references' had like inputs, and are left out with their warnings. The first steps were stopped after six on purpose, which the DFT code can call a failure.", "run_times": ["relaxations with a learned potential, and not DFT (95 atoms): 51 s on one shared H100.", "search for poses with the learned potential PET-MAD-S 1.6.0 and D3 (95 atoms): 1,484 s on 16 vCPUs (AMD EPYC).", "r²SCAN+rVV10 first steps from several poses in the DFT code, 3 runs (95 atoms): 516 to 1,350 s each on 8 vCPUs (AMD EPYC).", "r²SCAN+rVV10 relaxation, 4 runs (95 atoms): 229 to 389 s each on 8 vCPUs (AMD EPYC).", "run in the DFT code that needed more memory, 2 runs: 595 to 783 s each on 8 vCPUs (AMD EPYC).", "r²SCAN+rVV10 single point, 2 runs (95 atoms): 540 to 694 s each on 16 vCPUs (AMD EPYC).", "r²SCAN+rVV10 single point, 3 runs (95 atoms): 434 to 502 s each on 8 vCPUs (AMD EPYC).", "rev-vdW-DF2 relaxation (95 atoms): 207 s on 8 vCPUs (AMD EPYC).", "rev-vdW-DF2 single point (95 atoms): 118 s on 8 vCPUs (AMD EPYC).", "vdW-DF2 relaxation (95 atoms): 588 s on 8 vCPUs (AMD EPYC).", "vdW-DF2 single point (95 atoms): 167 s on 8 vCPUs (AMD EPYC)."]}